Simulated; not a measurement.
{"formula": "CaScSn2", "space_group": "Amm2", "property": "optical response and colour of a metal", "method": {"name": "r²SCAN", "program": "dft", "known_error": "In our tests on 21 metals, its reflectance near 633 nm missed the measured one by 4 percentage points in the median, but by 19 to 28 in copper, TiN and AuAl₂, and in an earlier test by 38 in VN."}, "notes": ["The spectrum is that of independent particles, without local fields or spin–orbit coupling. The free electrons' damping isn't calculated, but taken as 0.1 eV. The transitions between bands are smeared by 0.1 eV, and their lifetimes, which would smooth peaks and dips, are left out.", "A reflectance is a flat surface's at normal incidence, and the colour is that of its mirror reflection in daylight. They and ε are means over polarisations. The film is free-standing and has that mean ε, and the sunlight is AM1.5G. The sphere is far smaller than the wavelength, and a value for a range is a mean over photon energy.", "The lowest plasmon is taken as the first energy at which ε₁ rises through zero with an ε₂ under 2, or under 5 if that zero is sharp. The strongest peak of energy loss can lie far higher. Over 8 eV ε₁ often grazes zero, so the plasmon can be many eV wide, and another zero could have counted. Its energy hasn't been tested against measurement."], "structure": {"cell": {"a": 4.213, "b": 4.514, "c": 11.213}, "sites": [["Ca", "2a", 0, 0, 0], ["Sc", "2b", 0.5, 0, 0.2638], ["Sn", "2a", 0, 0, 0.7286], ["Sn", "2b", 0.5, 0, 0.5457]], "relaxed_in": "r²SCAN", "starting_structure": "a guess, made by putting other elements into a known structure and scaling its cell"}, "values": {"unscreened_plasma_energy_of_free_electrons_eV": 3.3, "least_unscreened_plasma_energy_over_polarisations_eV": 2.08, "polarisation_of_plasmon_and_onset": "along a", "lowest_plasmon_eV": 13.15, "interband_onset_eV": null, "reflectance_percent": {"450 nm": 49, "550 nm": 48, "633 nm": 43, "650 nm": 42}, "permittivity_at_633_nm": {"ε1": 9.1, "ε2": 14}, "interband_ε2": {"0.5 eV": 22, "0.75 eV": 27, "1 eV": 15, "1.25 eV": 11, "1.5 eV": 11, "2 eV": 14, "3 eV": 14, "5 eV": 8.9}, "colour_CIELAB": {"L*": 74, "a*": -3, "b*": -3, "C*": 4}, "sunlight_absorbed_by_an_opaque_piece_percent": 52, "daylight_through_a_10_nm_film_percent": 25, "width_of_hyperbolic_range_eV": 0.0, "absorption_of_a_small_sphere_in_water_um2_per_um3": {"400 to 700 nm": 13, "700 to 1350 nm": 7.3}, "mean_interband_ε2_from_800_to_2500_nm": 17}, "ground_state": {"method": "r²SCAN", "program": "dft", "energy_above_hull_meV_per_atom": 108, "magnetic_order": "none"}, "notes_on_the_results": {"notes": ["The free electrons' plasma energy is 3.30 eV (4.5 along a, 2.1 along b and 2.8 along c). The plasmon is given for light polarised along a, where the crystal conducts best. That polarisation's ε₁ first rises through zero at 1.21 eV, but with an ε₂ of 8.7 that is too damped to count as a plasmon. The lowest zero that is sharp, or has little loss, is the plasmon at 13.15 eV.", "Up to 8 eV, the mean ε₂ of the transitions between bands has a local peak of 18 at 2.3 eV. For light polarised along a, the ε₂ of the transitions between bands is already over 1 at 0.3 eV, the lowest energy that is looked at, so no onset is given. A clear window, in which it stays under 1 just above the plasmon, is looked for only where the plasmon lies under 5 eV.", "At 633 nm, depending on the polarisation, it reflects 47% along a, 41% along b and 40% along c, a contrast of 7 points.", "Between 0.5 and 5 eV, a small sphere of it in water absorbs with its most prominent peak at 1.24 eV, where its cross-section for each volume is 9.7 μm² per μm³ and ε is 1.1 + 8.3i for the polarisation that absorbs most. By 5 eV that cross-section has risen further, to 59. The sphere's plasmon needs ε₁ near −3.5 and a small ε₂.", "From 3.42 eV to 4.55 eV, ε₁ is negative for one polarisation and positive for another, and that is the widest of several such stretches. But to count as hyperbolic it has to be larger in size than ε₂ in both, and no such range is 0.05 eV wide. Within that stretch it comes nearest at 3.73 eV, where ε is −1.6 + 12i along a, 1.4 + 11i along b and −1.3 + 11i along c."]}, "run_times": {"this_property": ["r²SCAN single point with independent-particle optics (4 atoms, 576 k-points, 288-point k-mesh for the optics, 66 bands, k·p interpolation between the k-points): 34 s on 4 vCPUs (AMD EPYC)."]}}